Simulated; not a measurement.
{"formula": "Ca4NTe2", "space_group": "I4/mmm", "property": "relaxed structure and formation energy", "method": {"name": "r²SCAN+rVV10", "program": "dft"}, "notes": ["A learned potential took the relaxation's first steps, and DFT finished it. No distortion of lower symmetry was looked for, except any that an order of spins or orbitals brings, so the crystal may be unstable against one.", "The values with spin–orbit coupling rest on a further run, with no atom moved. All the others leave it out.", "The hull is built from a list of measured and predicted phases of these elements, in the same method. Most of those were relaxed by a learned potential and then loosely by DFT, which in a few left the potential's cell as it was.", "The states at the Fermi level are averaged over about 0.1 eV.", "A label such as Ca1 counts that element's sites, in the structure's order.", "The formation energy is relative to fcc Ca, N₂ molecules and trigonal Te.", "Our list of phases has no other structure of this formula, so none was compared."], "values": {"formation_energy_eV_per_atom": -1.444, "energy_above_hull_meV_per_atom": 74, "cohesive_energy_eV_per_atom": 4.11, "band_gap_eV": 0.0, "states_at_fermi_level_per_eV_per_atom": 0.46, "unenhanced_sommerfeld_coefficient_mJ_per_K2_per_mol_of_atoms": 1.08, "density_g_per_cm3": 3.98, "volume_Å3_per_atom": 25.59, "magnetic_order": "none", "formation_energy_with_spin_orbit_eV_per_atom": -1.438, "band_gap_with_spin_orbit_eV": 0.0, "states_at_fermi_level_with_spin_orbit_per_eV_per_atom": 0.46, "dimensions_of_bonding": 3, "is_polar": false, "nearest_neighbours_Å": {"Ca–N": 2.39, "Ca–Te": 3.18}, "neighbours": {"Ca1": "2 N at 2.39 Å (180° apart) and 4 Te at 3.28 Å [CaN₂Te₄ octahedron, angles 87 to 93°]", "Ca2": "1 N at 2.43 Å and 5 Te (1 at 3.18 and 4 at 3.38 Å) [CaNTe₅ octahedron]", "N": "6 Ca (4 at 2.39 and 2 at 2.43 Å)", "Te": "9 Ca (1 at 3.18, 4 at 3.28 and 4 at 3.38 Å)"}, "shortest_distances_of_other_pairs_Å": {"Ca–Ca": 3.38}, "lowest_mixture_of_other_formulas": [{"formula": "Ca6N2Te3", "space_group": "R-3c", "share_of_atoms": 0.786, "formation_energy_eV_per_atom": -1.581, "structure_is_from": "the Materials Project"}, {"formula": "CaTe", "space_group": "Fm-3m", "share_of_atoms": 0.143, "formation_energy_eV_per_atom": -1.927, "structure_is_from": "the Materials Project"}, {"formula": "Ca", "share_of_atoms": 0.071}], "energy_above_that_mixture_meV_per_atom": 74}, "structure": {"cell": {"a": 4.776, "c": 15.707}, "sites": [["Ca", "4c", 0, 0.5, 0], ["Ca", "4e", 0, 0, 0.1545], ["N", "2a", 0, 0, 0], ["Te", "4e", 0, 0, 0.3568]], "relaxed_in": "r²SCAN+rVV10", "before_relaxation": {"source": "a calculated one from the Alexandria database", "space_group": "I4/mmm", "cell": {"a": 4.842, "c": 15.796}, "sites": [["Ca", "4c", 0, 0.5, 0], ["Ca", "4e", 0, 0, 0.1541], ["N", "2a", 0, 0, 0], ["Te", "4e", 0, 0, 0.3572]]}}, "notes_on_the_results": {"notes": ["Through its 2 N and 4 Te, Ca1 shares faces with 8 Ca, edges with 2 Ca, and corners with 14 Ca (Ca–N/Te–Ca 123 to 180°). Through its 1 N and 5 Te, Ca2 shares faces with 4 Ca, edges with 8 Ca, and corners with 17 Ca (Ca–N/Te–Ca 123 to 180°).", "No moments survive from a start with parallel spins."], "on_the_method": {"known_error": "On compounds with a large volume per atom in our tests, it missed measured formation enthalpies by 0.06 eV per atom and volumes by 1.7% on average. Its competing phases and elements may have used any of our builds. Put on one zero, their energies agreed within 0.13 meV per atom in nine of ten, but about one magnetic run in fifty ended in another state."}}, "run_times": {"relaxation_and_ground_state": ["The learned potential PET-MAD, first guess at the structure, which DFT may not use (7 atoms): 9 s on 4 vCPUs (AMD EPYC).", "r²SCAN+rVV10 single point, 4 runs (7 atoms): from 7 s (243 k-points, light settings) to 12 s (243 k-points, spin-polarised, light settings) on 4 vCPUs (AMD EPYC), summing to 41 s.", "r²SCAN+rVV10 relaxation (7 atoms, 243 k-points, 4 steps): 6 s on 16 vCPUs (AMD EPYC).", "r²SCAN+rVV10 single point with band energies (7 atoms, 243 k-points, bands at 127 k-points): 6 s on 16 vCPUs (AMD EPYC).", "r²SCAN+rVV10 single point with density of states (7 atoms, 147 k-points, 1,176-point k-mesh for the density of states): 19 s on 4 vCPUs (AMD EPYC).", "r²SCAN+rVV10+SOC single point with density of states (7 atoms, 147 k-points, 1,176-point k-mesh for the density of states): 14 s on 16 vCPUs (AMD EPYC).", "Together these used 12 vCPU-minutes."]}}